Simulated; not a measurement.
{"material": "amorphous Ta₅₄Zr₄₆ oxide", "nominal_atomic_percent": {"O": 69.42, "Ta": 16.51, "Zr": 14.07}, "how_its_cells_were_made": "The learned potential PET-MAD-S 1.6 cooled 6 melts of about 99 atoms (starting temperature 4000 to 4500 K) at 89 to 99 K/ps, with its pressure corrected to DFT's, to 45% of their starting temperature, and then to 300 K in a few ps. VASP, in r²SCAN+rVV10 without spin, then relaxed each glass's atoms and volume at 0 K. Springs kept the hot anions from pairing. So fast a quench leaves more disorder than a real glass has, and the composition may really crystallise or unmix.", "cell": "Number 4 of 6. One cell's values scatter about the glass's.", "atoms_in_the_cell": {"O": 68, "Ta": 16, "Zr": 14}, "structure": {"method": "A learned potential's quench, last relaxed in r²SCAN+rVV10 by our DFT code.", "cubic_cell_side_angstrom": 10.737, "positions_angstrom": {"O": [[6.5, 9.86, 7.85], [8.64, 3.76, 6.22], [6.09, 1.7, 7.06], [2.82, 7.87, 7.68], [0.94, 3.28, 6.38], [8.9, 6.71, 7.57], [0.01, 9.53, 6.58], [9.0, 9.86, 9.05], [6.85, 4.22, 9.54], [9.43, 8.45, 4.33], [3.82, 3.29, 6.29], [10.6, 6.08, 5.3], [2.75, 2.19, 4.12], [2.58, 0.12, 2.41], [4.7, 7.01, 5.9], [6.0, 4.63, 7.29], [8.72, 5.42, 0.4], [2.7, 5.38, 5.49], [3.23, 1.61, 7.86], [0.34, 1.68, 2.17], [9.94, 0.78, 10.6], [6.96, 9.0, 10.28], [0.98, 4.71, 3.39], [8.78, 7.42, 9.87], [9.16, 3.84, 8.97], [5.92, 6.41, 0.24], [1.67, 10.19, 8.34], [9.16, 7.01, 2.16], [10.41, 1.63, 4.67], [7.87, 1.66, 1.58], [0.59, 7.83, 9.02], [6.08, 7.4, 2.62], [7.65, 6.23, 4.76], [6.2, 10.47, 1.71], [6.18, 7.26, 8.35], [7.73, 10.72, 4.26], [0.82, 7.14, 2.65], [3.83, 8.71, 0.98], [7.54, 1.77, 9.66], [1.76, 8.03, 5.19], [7.28, 2.71, 4.04], [5.49, 4.79, 4.42], [3.53, 6.98, 3.43], [1.32, 2.75, 9.38], [4.16, 0.96, 0.18], [0.49, 8.96, 0.8], [6.86, 4.28, 1.83], [4.39, 3.68, 10.14], [3.79, 10.06, 6.49], [5.05, 1.96, 2.38], [8.31, 8.82, 6.51], [9.18, 4.47, 3.36], [10.14, 3.49, 0.73], [4.19, 9.65, 9.11], [8.69, 9.36, 1.47], [3.55, 5.31, 8.0], [1.89, 0.22, 5.38], [3.97, 4.79, 1.9], [1.68, 0.35, 10.57], [5.48, 0.87, 4.76], [8.5, 0.83, 6.57], [3.42, 6.43, 10.29], [0.64, 5.87, 10.72], [4.45, 9.53, 3.49], [2.26, 2.8, 1.11], [5.98, 9.04, 5.54], [0.97, 5.3, 8.21], [0.19, 10.11, 3.49]], "Ta": [[4.21, 10.34, 1.67], [3.17, 0.39, 9.29], [6.71, 1.13, 3.04], [0.6, 2.06, 0.28], [5.13, 7.97, 4.17], [7.87, 8.38, 8.42], [9.01, 7.11, 5.63], [1.37, 1.06, 3.56], [1.69, 6.3, 4.25], [4.58, 5.02, 6.03], [7.28, 4.5, 3.59], [2.05, 6.64, 8.98], [1.87, 9.35, 6.5], [4.05, 3.1, 1.13], [10.27, 8.67, 2.37], [6.79, 0.16, 6.2]], "Zr": [[4.88, 8.56, 7.41], [0.21, 9.76, 9.75], [7.63, 7.45, 0.83], [2.2, 3.57, 7.77], [10.23, 3.64, 5.08], [10.48, 5.41, 1.77], [9.83, 5.69, 9.31], [7.89, 0.07, 0.01], [9.64, 10.45, 5.21], [8.11, 3.4, 0.23], [4.29, 6.71, 1.41], [5.29, 5.37, 9.26], [7.5, 3.11, 7.83], [3.74, 1.35, 5.7]]}}, "density": {"method": "The volume that VASP's r²SCAN+rVV10 gave after the learned potential's quench.", "known_error": "It was 4% from the measured density (root mean square) in 45 oxide glasses and dense films.", "g_per_cm3": 7.06}, "thermal_conductivity": {"method": "Calculated by the harmonic theory of Allen and Feldman, in r²SCAN+rVV10 without spin, by our plane-wave PAW DFT code. That relaxed the cell's atoms again at its volume, to 0.003 eV/Å, and found its force constants by perturbation theory, at 500 eV and Γ. They were interpolated to 4×4×4 wavevectors, with the long-ranged forces of the Born charges. A mode's diffusivity sums its couplings to the others by the heat flux, and we gave that sum's delta function a Gaussian's standard deviation of 1.1 meV, which is four spacings of the lower half of the modes. The modes have Bose–Einstein statistics, and the structure is frozen at every temperature. Anharmonicity, the long free paths of sound waves, any electrons' heat and a film's interfaces are left out.", "known_error": "It usually reads low, and it failed its check on films. For about 55 bulk oxide glasses at room temperature, it gave a median 0.8 of the measured value, and 0.65 to 1.1 for eight in ten. About a quarter of those were measured as diffusivities, which we multiplied by our own heat capacities. For 19 oxide and nitride films the median was 0.8 too, but that range was 0.5 to 1.6, and it predicted the changes between one laboratory's films no better than assuming none. In–Zn and In–Ga–Zn oxides read 0.45 to 0.75, and no oxide of Hf or Zr could be checked. Other temperatures are nearly unchecked, and the cold values can be much lower still, as Si₃N₄'s was at 100 K.", "at_300_k_w_per_m_k": 0.868, "along_x_y_and_z_at_300_k_w_per_m_k": [0.821, 0.875, 0.909], "by_temperature_w_per_m_k": {"100 K": 0.428, "150 K": 0.597, "200 K": 0.719, "250 K": 0.806, "300 K": 0.868, "400 K": 0.947, "500 K": 0.992, "600 K": 1.02}}, "dielectric_response": {"method": "Perturbation theory in r²SCAN+rVV10 by our DFT code, on a shifted 2×2×2 mesh, with the ions' part from the harmonic modes at Γ. One soft mode can dominate that part in a cell.", "known_error": "These weren't themselves checked against measurements. In 356 oxide cells both constants were a median 2% above those of a method in VASP, whose static constant erred by about 25% against measured oxides. That one was 1.6 to 1.8 times too high for five of nine films with much La or Zr, and only 0.4 to 0.6 of the four highest measured constants, those of Nb₂O₅, SrTa₂O₆, LaLuO₃ and a bismuth borate.", "electronic_dielectric_constant": 4.69, "static_dielectric_constant": 22.4, "mean_born_charges_e": {"O": -2.57, "Ta": 6.21, "Zr": 5.39}}, "run_times": ["r²SCAN+rVV10 relaxation, perturbation theory with a field and Allen–Feldman sums in our DFT code (98 atoms): 515 s on 16 vCPUs (AMD EPYC)."]}